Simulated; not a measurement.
{"formula": "MgO", "space_group": "Fm-3m", "property": "point defect", "of": {"defect": "interstitial Ni"}, "method": {"name": "DD-RSH-CAM supercell at one k-point, with the atoms relaxed from where r²SCAN left them after a search in PBEsol, and corrected for its size, with r²SCAN's changes of energy in a larger supercell of 160 atoms", "program": "VASP 6.6.1, with our DFT code for the band gap and the permittivities, and pydefect 0.10.1 for the correction", "known_error": "Only four levels of V to Ni in semiconductors were checked, which were 0.5 eV from measured ones on average and up to 1.2; those tests had no larger supercell and no relaxation in the hybrid. This method failed a later check on impurities of many sorts, though it would have passed without the cases in Ge. It missed 6 of 24 measured levels, and we allowed at most a fifth. With each missed one put at a band edge, it was off by 19% of the gap on average, and a guess of mid-gap by 28%. That leaves out 82 more, which it hadn't settled or hadn't been run for. Of the 17 in hosts other than Ge it missed 3, and was off by 14%, against that guess's 25%."}, "notes": ["No charge more positive than +4 was calculated, though it may reach one, so a level may be missing. Only its likeliest places were calculated, so a lower one may have been missed. Only the nearest neighbours are listed, so longer bonds may be left out.", "In our tests on nine oxides of Zn, Cd or main-group metals, DD-RSH-CAM's gap was always wider than the measured one, by 0.7 eV on average. So this gap may be too wide, and levels may lie nearer one edge or both than is given.", "The remaining notes are on the crystal's structure and ground state.", "The gap in r²SCAN is typically 20 to 30% too narrow, by our tests."], "caution": "Some of these results are doubtful; see the notes after them.", "values": {"host_band_gap_eV": 8.57, "stable_charges": null, "transition_levels": [{"charges": "+4/+2", "above_valence_band_eV": null, "below_conduction_band_eV": null}, {"charges": "+2/+1", "above_valence_band_eV": 4.18, "below_conduction_band_eV": 4.39}, {"charges": "+1/0", "above_valence_band_eV": 6.75, "below_conduction_band_eV": 1.82}], "capture_of_a_carrier": {"charge_before": 2, "captures": "electron", "zero_phonon_line_eV": 4.39, "relaxation_energy_eV": 1.66, "mean_phonon_energy_meV": 75, "huang_rhys_factor": 22.2, "classical_barrier_to_nonradiative_capture_eV": 1.12, "emission_peak_if_radiative_eV": 2.73, "emission_width_at_300_K_eV": 0.88}}, "structure": {"cell": {"a": 4.204}, "sites": [["Mg", "4a", 0, 0, 0], ["O", "4b", 0.5, 0.5, 0.5]], "relaxed_in": "r²SCAN", "starting_structure": "a measured one from the Crystallography Open Database"}, "ground_state": {"method": "r²SCAN", "program": "our DFT code", "energy_above_hull_meV_per_atom": 0, "magnetic_order": "none"}, "notes_on_the_results": {"notes": ["Charges from +4 to 0 were calculated, in a supercell of 78 atoms whose images lie 9.9 Å apart. There, at one mean-value k-point, away from Γ, VASP relaxed 24 defect structures with PBEsol, and then, with r²SCAN, the best at each charge that the defect held. A relaxation stops, often at its first step in the second functional, once it is predicted to gain under 4 meV more in the first or 8 meV in the second, and that gain is counted. One that runs out of steps may have up to 50 meV left. The size correction (after Kumagai and Oba) uses a static permittivity of 9.8.", "VASP then relaxed the perfect cell and six of the defect's structures in DD-RSH-CAM, on the same lattice. The perfect cell's atoms hardly moved. The valence-band top is the perfect cell's highest level, moved by r²SCAN's step from its k-point to the true top, and the gap of 8.6 eV is DD-RSH-CAM's by our DFT code. DD-RSH-CAM's share of exact exchange falls from 100% at short range to 33% at long range, which is the inverse of the crystal's electronic permittivity, and is half way between at 0.3 Å.", "The study in r²SCAN has these doubts. At a charge of +3, but for the move of the valence-band top to HSE06's, holes are bound hardly more deeply than in the perfect crystal, if at all, and may lie on the host. So that charge isn't counted. Whether a charge more positive than +2 is stable isn't known, since that turns on an energy that this method can't give. The hybrid started only from its structures, so a level beside a charge of +3 isn't settled here either.", "With r²SCAN, VASP also relaxed the states that are stable or nearly so in a larger supercell, of 160 atoms whose images lie 12.6 Å apart, and corrected them likewise. That changed their energies by −0.21 eV at +3, −0.12 eV at +2, −0.07 eV at +1 and −0.08 eV at 0. DD-RSH-CAM wasn't run in that cell, and its energies at those charges are given the same changes.", "As the Fermi level rises through the gap, the defect's charge seems to go from +4 to +2, then +1, then 0. (+4/+2) isn't settled, and came out 0.77 eV above the valence-band top and 7.80 eV below the conduction-band bottom. It takes more than one electron at once (negative U), and there the charge +3 lies 0.70 eV higher. (+2/+1) lies 4.18 eV above the valence-band top and 4.39 eV below the conduction-band bottom. (+1/0) lies 6.75 eV above the valence-band top and 1.82 eV below the conduction-band bottom. No negative state was found to be stable in the gap.", "Counting from the valence-band top, the study from r²SCAN's energies, in HSE06's gap of 6.5 eV, has (+3/+2) at 0.09 eV; (+2/+1) at 2.06 eV; (+1/0) at 4.04 eV. That puts (+3/+2) 6.45 eV, (+2/+1) 4.48 eV and (+1/0) 2.50 eV below HSE06's conduction-band bottom. Not all of that study's levels are settled.", "At a charge of +2, with two unpaired electrons and 89% of the atoms' spin on one Ni, it has 4 O at 1.80 to 1.92 Å. At a charge of +1, with one unpaired electron and 92% of the atoms' spin on one Ni, it has 3 O at 1.81 to 1.94 Å and 1 Mg at 2.07 Å, and one Mg atom has moved 0.7 Å away from it. At a charge of 0, it has 2 O at 1.79 Å and 2 Mg at 2.05 Å. At a charge of +4, with four unpaired electrons and 55% of the atoms' spin on one Ni, it has 4 O at 1.78 Å.", "The defect's own relaxation in DD-RSH-CAM gained 1.03 eV at +4, 0.12 eV at +3, 0.07 eV at +2, 0.02 eV at +1 and 0.05 eV at 0.", "At a charge of +2 the defect can capture an electron from the conduction-band bottom, which frees 4.39 eV. The atoms then move, by 3.4 amu^½ Å in mass-weighted distance, and give 1.66 eV to phonons, so the emission peaks at 2.73 eV. Of that relaxation, 0.59 eV is the correction for the cell's size, mostly for the ions' polarisation beyond it. The motion and its forces are only those within the cell. By the forces that set off that motion, the phonons' mean energy is 75 meV, and so the Huang–Rhys factor is 22. That makes the band 0.83 eV wide at half its height in the cold, and 0.88 eV at 300 K. The two states' parabolas cross 1.1 eV up, which is the classical barrier to capture without light. Any error in DD-RSH-CAM's gap passes into these energies. Stiff modes rule the phonons' mean energy, so the Huang–Rhys factor is a lower bound. This isn't the light of a transition within Ni's own d or f shells, which wasn't calculated. This hybrid's light wasn't checked against measurement.", "Where Ni has a partly filled d or f shell, its levels are less sure, since its starting structures and spins come from semilocal functionals, and a hybrid too can misplace such a shell. No run was made at a negative charge, since the search stops where PBEsol shows no level of the defect's own for more electrons, so such a state isn't ruled out.", "The functionals r²SCAN and HSE06 agree that this defect can turn positive (a donor level), and that it is stable at a charge of +2, +1 and 0. A level counts here however deep it is, and needn't dope the crystal. Further charges may be stable in each. The defect has no settled list of charges in DD-RSH-CAM. Of the levels that can be compared, (+2/+1) differs most: r²SCAN, HSE06 and DD-RSH-CAM put it 31%, 29% and 49% of the way up their gaps, and differ by 20% of the gap. Levels that aren't settled in DD-RSH-CAM are left out of this comparison, and the functionals may differ more on those. These results aren't independent: each hybrid starts from r²SCAN's structures and spins and tries no other charge, and r²SCAN takes HSE06's band edges.", "Across a series of dopants between the atoms in this crystal, r²SCAN, HSE06 and DD-RSH-CAM mostly agree on the trend of the levels that all three give as values. Among 10 dopants, 93 pairs of those levels have the same charges and lie at least 5% of the gap apart in some functional, and all three put 79 of these pairs in the same order. That leaves out any level that one of them doesn't settle, on which they may agree less. On whether a dopant can turn positive, negative, both or neither anywhere in the gap, they agree for 8 of the 9 whose stable charges all three give.", "The remaining notes are on the crystal's structure and ground state.", "Learned potentials relaxed some other structures of this formula and put them higher, and DFT didn't calculate them, so one may still be lower."]}, "run_times": {"this_property": ["Our DFT code, r²SCAN DFPT permittivity and Born charges with their ground state (2 atoms, 8×8×8 k-mesh, further k-points of its own for the field's response): 7 s on 4 vCPUs (Intel Xeon).", "Our DFT code, RPA@r²SCAN dielectric matrix at one q-point with its ground state (2 atoms, 3×3×3 k-mesh, 167 empty bands, 150 eV screening cutoff): 1 s on 4 vCPUs (Intel Xeon).", "Our DFT code, DD-RSH-CAM single point (2 atoms, 7×7×7 k-mesh): 2 s on 16 vCPUs (Intel Xeon).", "Our DFT code, r²SCAN single point (2 atoms, 8×8×8 k-mesh): 4 s on 4 vCPUs (Intel Xeon).", "Our DFT code, HSE06 single point (2 atoms, 7×7×7 k-mesh): 2 s on 16 vCPUs (Intel Xeon).", "Our DFT code, r²SCAN single point with band energies (2 atoms, 10×10×10 k-mesh, bands at 4 k-points): 6 s on 4 vCPUs (Intel Xeon).", "Our DFT code, r²SCAN DFPT Γ-point phonons, permittivity and Born charges with their ground state (2 atoms, 8×8×8 k-mesh, further k-points of its own for the field's response): 7 s on 4 vCPUs (Intel Xeon).", "pydefect, finite-size charge corrections, 39 runs: 1 to 3 s each on 4 vCPUs (AMD EPYC), summing to 83 s.", "Its runs, timed or not, include those on the perfect crystal, and the semilocal search for the defect's structures."]}}